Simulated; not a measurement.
{"formula": "Ag5ZnSb", "space_group": "P4/mmm", "property": "Bader charges", "method": {"name": "r²SCAN, with Bader's analysis of the density", "program": "our DFT code", "known_error": "In our tests on over 100 crystals, our DFT code's and VASP's mean charges of an element differed by 0.01 e in the median, and by about 0.3 e at most, in perchlorates, where our DFT code's match a calculation with all the electrons."}, "notes": ["A Bader charge is not an oxidation state: in a salt it's usually smaller, and in an alloy it also counts how the atoms share the space.", "Our own script averages the atoms' charges, and gives any maximum of the density on a bond between two like atoms of a non-metal or metalloid to those atoms.", "Electrons between the atoms, as in an electride, count as an atom's unless the density has a maximum there.", "The values leave out spin–orbit coupling."], "structure": {"cell": {"a": 4.062, "c": 8.164}, "sites": [["Ag", "1a", 0, 0, 0], ["Ag", "4i", 0, 0.5, 0.2453], ["Zn", "1c", 0.5, 0.5, 0], ["Sb", "1b", 0, 0, 0.5]], "relaxed_in": "r²SCAN", "starting_structure": "a calculated one from the Alexandria database"}, "values": {"mean_charges_e": {"Ag": -0.07, "Zn": 0.32, "Sb": 0.05}, "mean_basin_volumes_Å3": {"Ag": 18.7, "Zn": 13.9, "Sb": 27.3}}, "ground_state": {"method": "r²SCAN", "program": "our DFT code", "energy_above_hull_meV_per_atom": 118, "magnetic_order": "none"}, "run_times": {"this_property": ["Our DFT code, r²SCAN single point with Bader charges (7 atoms, 648 k-points): 34 s on 4 vCPUs (Intel Xeon)."]}}